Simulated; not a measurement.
{"formula": "Bi4Si3O12", "space_group": "I-43d", "property": "the elastic constants, and the bulk, shear and Young's moduli", "method": {"name": "small strains, starting from the crystal as relaxed in r²SCAN", "program": "our DFT code", "run_in": "r²SCAN", "as_run": ["Our DFT code strained the relaxed crystal, in r²SCAN."], "in_general": "The cell is strained slightly along each independent direction, its atoms are relaxed, and the elastic constants are read from the stresses, in the ground state's own method and magnetic order. The moduli are Hill's means for a dense polycrystal at 0 K. They say how a perfect crystal gives at first, and nothing of when it yields or breaks. Our DFT code, VASP or ABINIT gives the forces and stresses, and our own scripts fit the constants to them. Outside our DFT code they also relax the atoms, and they correct VASP's stress for its cutoff."}, "notes": ["Our DFT code strained the relaxed crystal, in r²SCAN."], "structure": {"cell": {"a": 10.311}, "sites": [["Bi", "16c", 0.0839, 0.0839, 0.0839], ["Si", "12a", 0.375, 0, 0.25], ["O", "48e", 0.038, 0.1179, 0.6903]], "relaxed_in": "r²SCAN", "starting_structure": "a measured one from the Crystallography Open Database"}, "values": {"bulk_modulus_in_GPa": 65, "shear_modulus_in_GPa": 56, "Young's_modulus_in_GPa": 130}, "notes_on_the_results": {"notes": ["Elastic constants in GPa (atoms relaxed under strains of about 1%): C₁₁ = 144, C₁₂ = 26.0, C₄₄ = 53.5.", "A polycrystal, by Hill's mean: bulk modulus 65.4 GPa, shear modulus 55.7 GPa, Young's modulus 130 GPa, Poisson's ratio 0.17."]}, "run_times": {"this_calculation": ["Our DFT code, r²SCAN relaxation in a fixed cell for the elastic constants, 3 runs (38 atoms, 32 k-points): from 24 s (4 steps) to 2.0 min (7 steps) on 16 vCPUs, summing to 3.8 min."]}}